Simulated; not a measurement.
{"formula": "Ni(IO3)2·4H2O", "space_group": "P2_1/c", "property": "electric field gradients and quadrupole couplings", "method": {"name": "r²SCAN+rVV10", "program": "our DFT code", "known_error": "In our tests on 74 crystals, none a known magnet or with a U, 83 quadrupole couplings lay typically 10% from the measured ones, but small ones can be far off, and in four salts with nearly degenerate d orbitals Fe's Mössbauer splittings were mostly 1.6 to 3 times too large."}, "notes": ["The gradients are for atoms at rest. Vzz is the tensor's principal value of largest size. A coupling is the size of eQVzz/h, for the isotope's tabulated quadrupole moment Q (Stone, IAEA, INDC(NDS)-0833, 2021). A site's number counts its element's sites in the structure's order.", "Spin–orbit coupling is left out, which can move the gradients at and beside I. In our tests it moved some heavy elements' by next to nothing, and Bi's in Bi₂Se₃ by over half.", "The gradient at Ni is less sure than the known error says. In our repeats of gradients over 0.3 × 10²¹ V/m² that passed our other checks, our DFT code's and VASP's sizes differed by over a quarter at 17 of 48 sites of Ni and 12 of 44 of Ir, against 4% of all others.", "The gradients are those of the magnetic state, whose order, uneven filling of the orbitals or slight distortion can give a site a gradient or an asymmetry that the structure's symmetry forbids. Where it makes a site's atoms differ, the largest is given. An NQR line leaves out the hyperfine field of that order, which would split it.", "Our tests had no ²H. Where water or a CH₃, NH₃ or NH₄ group turns, a measured coupling is an average, and can be far smaller.", "The remaining notes are on the crystal's structure and ground state.", "Without a U, the gap in r²SCAN+rVV10 of a compound with moments on an open d shell can be several times too narrow.", "r²SCAN+rVV10 can choose the wrong magnetic order, or give one to a crystal that really has none."], "caution": "The crystal's structure or ground state is in some doubt; see the notes after the results.", "structure": {"cell": {"a": 8.178, "b": 6.336, "c": 8.384, "beta": 99.84}, "sites": [["Ni", "2a", 0, 0, 0], ["H", "4e", -0.0087, 0.1224, 0.6934], ["H", "4e", 0.1586, 0.0054, 0.7629], ["H", "4e", 0.2585, 0.1182, 0.2267], ["H", "4e", 0.2714, 0.2247, 0.0563], ["I", "4e", 0.3399, 0.6873, 0.033], ["O", "4e", 0.0706, 0.0937, 0.7935], ["O", "4e", 0.1147, 0.7169, 0.9803], ["O", "4e", 0.2349, 0.0977, 0.109], ["O", "4e", 0.3414, 0.0761, 0.4432], ["O", "4e", 0.3502, 0.6149, 0.2435]], "relaxed_in": "r²SCAN+rVV10", "starting_structure": "a measured one from the Crystallography Open Database"}, "values": {"sites": {"Ni": {"Vzz_1e21_V_per_m2": -3.47, "asymmetry": 0.78, "isotope": "61Ni", "quadrupole_coupling_size_MHz": 13.6, "highest_NQR_line_MHz": 7.46}, "H1": {"Vzz_1e21_V_per_m2": 3.18, "asymmetry": 0.13, "isotope": "2H", "quadrupole_coupling_size_MHz": 0.22, "highest_NQR_line_MHz": 0.172}, "H2": {"Vzz_1e21_V_per_m2": 3.41, "asymmetry": 0.14, "isotope": "2H", "quadrupole_coupling_size_MHz": 0.236, "highest_NQR_line_MHz": 0.185}, "H3": {"Vzz_1e21_V_per_m2": 3.43, "asymmetry": 0.13, "isotope": "2H", "quadrupole_coupling_size_MHz": 0.237, "highest_NQR_line_MHz": 0.185}, "H4": {"Vzz_1e21_V_per_m2": 3.13, "asymmetry": 0.12, "isotope": "2H", "quadrupole_coupling_size_MHz": 0.216, "highest_NQR_line_MHz": 0.168}, "I": {"Vzz_1e21_V_per_m2": -55.1, "asymmetry": 0.1, "Vzz_axis": "at 60° to its shortest bond (to O)", "isotope": "127I", "quadrupole_coupling_size_MHz": 916, "highest_NQR_line_MHz": 274}, "O1": {"Vzz_1e21_V_per_m2": -13.5, "asymmetry": 0.64, "isotope": "17O", "quadrupole_coupling_size_MHz": 8.34, "highest_NQR_line_MHz": 2.34}, "O2": {"Vzz_1e21_V_per_m2": 14.5, "asymmetry": 0.2, "isotope": "17O", "quadrupole_coupling_size_MHz": 9.0, "highest_NQR_line_MHz": 2.68}, "O3": {"Vzz_1e21_V_per_m2": -12.1, "asymmetry": 0.8, "isotope": "17O", "quadrupole_coupling_size_MHz": 7.49, "highest_NQR_line_MHz": 2.05}, "O4": {"Vzz_1e21_V_per_m2": 14.6, "asymmetry": 0.12, "isotope": "17O", "quadrupole_coupling_size_MHz": 9.06, "highest_NQR_line_MHz": 2.71}, "O5": {"Vzz_1e21_V_per_m2": 13.9, "asymmetry": 0.1, "isotope": "17O", "quadrupole_coupling_size_MHz": 8.6, "highest_NQR_line_MHz": 2.57}}}, "ground_state": {"method": "r²SCAN+rVV10", "program": "our DFT code", "energy_above_hull_meV_per_atom": 0, "magnetic_order": "ferromagnetic", "kind_of_order_is_decided_in_this_method": false}, "notes_on_the_results": {"notes": ["Among the atoms of I, Vzz lies along 2 different directions.", "By Löwdin's projections, I's p orbital along the axis of Vzz holds 1.17 electrons, and the two across it 0.84 each on average. These counts move charge from anions to cations, so they compare only between sites with like neighbours, and to about 0.03 electron. In our tests such counts followed large changes of a gradient, but not always those of about 10%.", "The remaining notes are on the crystal's structure and ground state.", "Its volume ends 5% smaller than in the measured structure from which it began. The calculation leaves out thermal and zero-point expansion.", "The magnetic order is undecided, since the lowest states are too close to rank with confidence."]}, "run_times": {"this_property": ["Our DFT code, r²SCAN+rVV10 single point with electric field gradients (42 atoms, 90 k-points, spin-polarised): 59 s on 16 vCPUs (AMD EPYC).", "Our DFT code, r²SCAN+rVV10 single point (42 atoms, 90 k-points, spin-polarised): 74 s on 16 vCPUs (AMD EPYC).", "Together these used 35 vCPU-minutes."]}}